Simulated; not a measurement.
{"series": "Defects on Zn's site in ordered InGaZnO4, at a charge of 0, as scatterers of heat", "what_changes": "the guest", "about": "These values are gathered from the members' own records, and the series may have further members that aren't given here. A pair of members is compared in the methods that have both. The methods disagree on it if two put it in opposite orders, each by more than any stated margin, and it's otherwise too close to tell if one is within that margin. Signs are counted likewise. A percentage is null where the mean size is within the margin. Agreement between methods doesn't show that they're right.", "quantities": [{"quantity": "the thermal resistivity that 1e20 defects per cm³ add at 300 K, in m K/kW", "methods_and_checks": ["Each value is from VASP's force constants in that method, our T-matrix for one defect, and phono3py's Boltzmann equation, with our own sum over the three lowest branches. HSE06 and PBEsol take part of their force constants from r²SCAN, so the three aren't independent. Scattering by free carriers is left out, and for dopants that give them the measured added resistivity is typically four times r²SCAN's. For other impurities r²SCAN's is typically off by a factor of 1.6, either way. Both missed our pass mark of 1.5. Defects nearly always lower the conductivity, so the tally of signs says little here."], "members": [{"member": "Be", "r²SCAN": 4.59, "HSE06": 4.13, "PBEsol": 4.6}, {"member": "Mg", "r²SCAN": 2.39, "HSE06": 2.14, "PBEsol": 2.36}, {"member": "Ca", "r²SCAN": 4.7, "HSE06": 3.89, "PBEsol": 4.41}, {"member": "Co", "r²SCAN": 0.367, "HSE06": 0.302, "PBEsol": 0.568}, {"member": "Sr", "r²SCAN": 20.4, "HSE06": 16.8, "PBEsol": 19.4}], "agreement": {"all methods": {"on_each_member's_sign": {"agree": 5, "disagree": 0}, "on_each_pair's_order": {"agree": 9, "disagree": 1}}, "HSE06 against r²SCAN": {"on_each_member's_sign": {"agree": 5, "disagree": 0}, "on_each_pair's_order": {"agree": 9, "disagree": 1}, "mean_difference": -1.04, "mean_absolute_difference_as_percent_of_the_mean_size": 16.0, "mean_absolute_difference_in_changes_between_members_as_percent_of_their_mean_size": 18.0}, "PBEsol against r²SCAN": {"on_each_member's_sign": {"agree": 5, "disagree": 0}, "on_each_pair's_order": {"agree": 9, "disagree": 1}, "mean_difference": -0.222, "mean_absolute_difference_as_percent_of_the_mean_size": 4.7, "mean_absolute_difference_in_changes_between_members_as_percent_of_their_mean_size": 6.4}}}, {"quantity": "the fall in the conductivity, as a mean over directions, at 300 K with 1e20 defects per cm³, in per cent", "methods_and_checks": ["Each value is from VASP's force constants in that method, our T-matrix for one defect, and phono3py's Boltzmann equation, with our own sum over the three lowest branches. HSE06 and PBEsol take part of their force constants from r²SCAN, so the three aren't independent. Scattering by free carriers is left out, and for dopants that give them the measured added resistivity is typically four times r²SCAN's. For other impurities r²SCAN's is typically off by a factor of 1.6, either way. Both missed our pass mark of 1.5. Defects nearly always lower the conductivity, so the tally of signs says little here."], "members": [{"member": "Be", "r²SCAN": 10.2, "HSE06": 9.5, "PBEsol": 9.7}, {"member": "Mg", "r²SCAN": 5.6, "HSE06": 5.2, "PBEsol": 5.2}, {"member": "Ca", "r²SCAN": 10.4, "HSE06": 9.0, "PBEsol": 9.3}, {"member": "Co", "r²SCAN": 0.9, "HSE06": 0.8, "PBEsol": 1.3}, {"member": "Sr", "r²SCAN": 33.5, "HSE06": 30.0, "PBEsol": 31.1}], "agreement": {"margin": 1.0, "all methods": {"on_each_member's_sign": {"agree": 4, "disagree": 0, "too_close_to_tell": 1}, "on_each_pair's_order": {"agree": 9, "disagree": 0, "too_close_to_tell": 1}}, "HSE06 against r²SCAN": {"on_each_member's_sign": {"agree": 4, "disagree": 0, "too_close_to_tell": 1}, "on_each_pair's_order": {"agree": 9, "disagree": 0, "too_close_to_tell": 1}, "mean_difference": -1.22, "mean_absolute_difference_as_percent_of_the_mean_size": 10.1, "mean_absolute_difference_in_changes_between_members_as_percent_of_their_mean_size": 11.1}, "PBEsol against r²SCAN": {"on_each_member's_sign": {"agree": 4, "disagree": 0, "too_close_to_tell": 1}, "on_each_pair's_order": {"agree": 9, "disagree": 0, "too_close_to_tell": 1}, "mean_difference": -0.8, "mean_absolute_difference_as_percent_of_the_mean_size": 7.9, "mean_absolute_difference_in_changes_between_members_as_percent_of_their_mean_size": 9.0}}}, {"quantity": "the guest's mean stiffness against being moved alone, as a change in per cent from that of the atom that it replaces", "methods_and_checks": ["Each value is from VASP's force constants in that method, our T-matrix for one defect, and phono3py's Boltzmann equation, with our own sum over the three lowest branches. HSE06 and PBEsol take part of their force constants from r²SCAN, so the three aren't independent. Scattering by free carriers is left out, and for dopants that give them the measured added resistivity is typically four times r²SCAN's. For other impurities r²SCAN's is typically off by a factor of 1.6, either way. Both missed our pass mark of 1.5."], "members": [{"member": "Be", "r²SCAN": -11.0, "HSE06": -11.0, "PBEsol": -7.0}, {"member": "Mg", "r²SCAN": 15.0, "HSE06": 13.0, "PBEsol": 14.0}, {"member": "Ca", "r²SCAN": 25.0, "HSE06": 23.0, "PBEsol": 23.0}, {"member": "Co", "r²SCAN": 9.0, "HSE06": 11.0, "PBEsol": 7.0}, {"member": "Sr", "r²SCAN": 25.0, "HSE06": 25.0, "PBEsol": 26.0}], "agreement": {"margin": 2.0, "all methods": {"on_each_member's_sign": {"agree": 5, "disagree": 0}, "on_each_pair's_order": {"agree": 8, "disagree": 0, "too_close_to_tell": 2}}, "HSE06 against r²SCAN": {"on_each_member's_sign": {"agree": 5, "disagree": 0}, "on_each_pair's_order": {"agree": 8, "disagree": 0, "too_close_to_tell": 2}, "mean_difference": -0.4, "mean_absolute_difference_as_percent_of_the_mean_size": 7.1, "mean_absolute_difference_in_changes_between_members_as_percent_of_their_mean_size": 11.4}, "PBEsol against r²SCAN": {"on_each_member's_sign": {"agree": 5, "disagree": 0}, "on_each_pair's_order": {"agree": 9, "disagree": 0, "too_close_to_tell": 1}, "mean_difference": 0.0, "mean_absolute_difference_as_percent_of_the_mean_size": 11.8, "mean_absolute_difference_in_changes_between_members_as_percent_of_their_mean_size": 17.0}}}]}